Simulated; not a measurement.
{"formula": "Cu2GaBS4", "space_group": "I-4", "property": "Seebeck coefficient against doping and temperature", "of": {"carriers": "holes"}, "method": {"name": "Boltzmann equation at a constant relaxation time, on r²SCAN's bands with spin–orbit coupling", "program": "The DFT code and BoltzTraP2 26.3.1"}, "notes": ["BoltzTraP2 interpolated the bands from 347 k-points that symmetry leaves distinct, and misses further points near the edges by about 1 meV.", "Each mass is that of one parabolic band with as many holes and the same conductivity or Seebeck coefficient.", "The values without an axis are for grains of all orientations side by side.", "While one sign of carrier conducts, the coefficient depends on how the relaxation time changes with energy, and not on its length. The second set of values has scattering in proportion to the density of states, which in doped crystals missed measurements by more, nearly always falling short, and sometimes had the wrong sign.", "Doping only moves the Fermi level in the static crystal's bands, which is crude at 10²¹ per cm³. Phonon drag and polarons are left out, and whether the crystal can be so doped or so heated isn't calculated.", "The remaining notes are on the crystal's structure and ground state.", "r²SCAN puts Cu's and Ag's filled d levels too high, so such a compound's gap is typically 0.6 to 1.1 eV too narrow, and can close."], "caution": "Some of these results are doubtful; see the notes after them.", "structure": {"cell": {"a": 5.138, "c": 9.851}, "sites": [["Cu", "2a", 0, 0, 0], ["Cu", "2c", 0, 0.5, 0.25], ["Ga", "2b", 0, 0, 0.5], ["B", "2d", 0, 0.5, 0.75], ["S", "8g", 0.2185, 0.2778, 0.8627]], "relaxed_in": "r²SCAN", "starting_structure": "a calculated one from the Open Quantum Materials Database"}, "values": {"net_doping_per_cm3": [1e+18, 1e+19, 1e+20, 1e+21], "seebeck_coefficient_microvolt_per_K": {"300 K": [629, 433, 250, 112], "600 K": [752, 554, 358, 177], "900 K": [802, 604, 406, 214]}, "seebeck_coefficient_with_scattering_by_density_of_states_microvolt_per_K": {"300 K": [510, 315, 144, 37], "600 K": [646, 448, 256, 97], "900 K": [723, 524, 329, 151]}, "seebeck_coefficient_by_axis_microvolt_per_K": {"a": {"300 K": [638, 441, 255, 115], "600 K": [756, 558, 362, 180], "900 K": [805, 607, 409, 216]}, "c": {"300 K": [614, 418, 241, 108], "600 K": [744, 546, 351, 171], "900 K": [796, 598, 401, 209]}}, "conductivity_over_relaxation_time_1e18_per_ohm_m_s": {"300 K": [0.022, 0.22, 2.2, 19], "600 K": [0.018, 0.18, 1.8, 16], "900 K": [0.014, 0.14, 1.4, 13]}, "conductivity_over_relaxation_time_by_axis_1e18_per_ohm_m_s": {"a": {"300 K": [0.021, 0.21, 2.1, 19], "600 K": [0.018, 0.18, 1.7, 16], "900 K": [0.014, 0.14, 1.4, 13]}, "c": {"300 K": [0.025, 0.24, 2.3, 20], "600 K": [0.018, 0.18, 1.8, 16], "900 K": [0.014, 0.14, 1.4, 13]}}, "fermi_level_below_the_valence_band_top_eV": {"300 K": [-0.11, -0.05, 0.02, 0.11], "600 K": [-0.3, -0.18, -0.06, 0.08], "900 K": [-0.53, -0.35, -0.17, 0.03]}, "conductivity_mass_in_electron_masses": {"300 K": [1.3, 1.3, 1.3, 1.5], "600 K": [1.6, 1.6, 1.6, 1.8], "900 K": [2.0, 2.0, 2.0, 2.2]}, "seebeck_mass_in_electron_masses": {"300 K": [2.9, 2.9, 3.2, 4.1], "600 K": [3.7, 3.7, 3.7, 3.9], "900 K": [3.6, 3.6, 3.6, 3.6]}, "highest_power_factor_over_relaxation_time_1e10_W_per_m_K2_s": {"300 K": 24, "600 K": 50, "900 K": 59}, "doping_at_that_power_factor_per_cm3": {"300 K": 1e+21, "600 K": 1e+21, "900 K": 1e+21}, "seebeck_coefficient_at_that_power_factor_microvolt_per_K": {"300 K": 112, "600 K": 177, "900 K": 214}, "gap_of_these_bands_eV": 2.19}, "ground_state": {"method": "r²SCAN", "program": "dft", "energy_above_hull_meV_per_atom": 9, "magnetic_order": "none"}, "notes_on_the_results": {"notes": ["The bands have a gap of 2.19 eV, against a gap of 2.20 eV without spin–orbit coupling.", "Within 0.3 eV of their top, the valence bands have maxima at Γ (one valley), at a point near k = (0.01, 0.56, 0) (4 valleys, in one spin–orbit branch, 0.12 eV lower), at Γ (one valley, 0.13 eV lower), at a point near k = (0.01, 0.56, 0) (4 valleys, in one spin–orbit branch, 0.15 eV lower) and further off at other points. Here k is in the reciprocal axes of the conventional cell. Valleys with a barrier of under 15 meV between them count as one. Where the coupling parts the spins, a valley that is named for a point may lie beside it.", "The highest power factor is sought among the dopings of 10¹⁷ to 10²¹ per cm³ that give the coefficient the carriers' own sign, and leave the Fermi level within 0.5 eV of the gap. At 300, 600 and 900 K it is still rising at one of those limits."], "on_the_method": {"known_error": "In our only tests with gaps over 1 eV in r²SCAN, on three oxides and TiCoSb, whose gaps reach 2.2 eV, it fell short of all 14 measured coefficients, typically by a third."}}, "run_times": {"this_property": ["r²SCAN+SOC single point with band energies, 3 runs (8 atoms, 75 k-points): from 14 s (bands at 48 k-points) to 29 s (bands at 164 k-points) on 16 vCPUs (AMD EPYC), summing to 64 s.", "BoltzTraP2, band interpolation and Boltzmann transport (8 atoms, 20 bands, 347 irreducible k-points): 11 s on 4 vCPUs (AMD EPYC).", "BoltzTraP2, band interpolation and search for valleys (8 atoms, 20 bands, 347 irreducible k-points): 5 s on 4 vCPUs (AMD EPYC).", "Together these used 18 vCPU-minutes."]}}